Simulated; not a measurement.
{"formula": "Ni7ZnP2", "space_group": "I4/mmm", "property": "electric field gradients and quadrupole couplings", "method": {"name": "r²SCAN", "program": "our DFT code", "known_error": "In our tests on 74 crystals, 83 quadrupole couplings of various elements lay typically 10% from the measured ones, and within 25% four times in five, though small ones can be far off."}, "notes": ["The gradients are for atoms at rest. Vzz is the tensor's principal value of largest size. A coupling is the size of eQVzz/h, for the isotope's tabulated quadrupole moment Q (Stone, IAEA, INDC(NDS)-0833, 2021). A site's number counts its element's sites in the structure's order."], "caution": "Some of these results are doubtful; see the notes after them.", "values": {"sites": {"Ni1": {"Vzz_1e21_V_per_m2": -0.65, "asymmetry": 0.0, "isotope": "61Ni", "quadrupole_coupling_size_MHz": 2.56, "highest_NQR_line_MHz": 1.28}, "Ni2": {"Vzz_1e21_V_per_m2": -0.64, "asymmetry": 0.0, "isotope": "61Ni", "quadrupole_coupling_size_MHz": 2.52, "highest_NQR_line_MHz": 1.26}, "Ni3": {"Vzz_1e21_V_per_m2": -1.02, "asymmetry": 0.6, "isotope": "61Ni", "quadrupole_coupling_size_MHz": 3.98, "highest_NQR_line_MHz": 2.1}, "Zn": {"Vzz_1e21_V_per_m2": -0.68, "asymmetry": 0.0, "Vzz_axis": "along c", "isotope": "67Zn", "quadrupole_coupling_size_MHz": 1.99, "highest_NQR_line_MHz": 0.597}, "P": {"Vzz_1e21_V_per_m2": 0.69, "asymmetry": 0.0}}}, "structure": {"cell": {"a": 3.606, "c": 17.512}, "sites": [["Ni", "2a", 0, 0, 0], ["Ni", "4d", 0, 0.5, 0.25], ["Ni", "8g", 0, 0.5, 0.101], ["Zn", "2b", 0, 0, 0.5], ["P", "4e", 0, 0, 0.1714]], "relaxed_in": "r²SCAN", "starting_structure": "a calculated one from the Alexandria database"}, "ground_state": {"method": "r²SCAN", "program": "our DFT code", "energy_above_hull_meV_per_atom": 21, "magnetic_order": "none"}, "notes_on_the_results": {"notes": ["The gradient at Ni1, Ni2 and Ni3 is less sure than the known error says. In our repeats of gradients over 0.3 × 10²¹ V/m² that passed our other checks, our DFT code's and VASP's sizes differed by over a quarter at 17 of 48 sites of Ni and 12 of 44 of Ir, against 4% of all others.", "At Ni1, Ni2, Ni3 and P, a coarser mesh of k-points may change the gradient by up to a quarter, or by 0.04 × 10²¹ V/m² where it is small."]}, "run_times": {"this_property": ["Our DFT code, r²SCAN single point with electric field gradients, 2 runs (10 atoms): 17 s (1,944 k-points) and 34 s (3,456 k-points) on 16 vCPUs (AMD EPYC)."]}}